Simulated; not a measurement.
{"formula": "KNaGeO3", "space_group": "Pna2_1", "property": "phonon spectrum", "method": {"name": "harmonic phonons by finite displacements in r²SCAN", "program": "The DFT code for the forces and phonopy 4.13 for the interpolation, with our own scripts for the force constants and sums", "known_error": "In our tests of r²SCAN on insulators without moments, the highest optical frequency at Γ, without any longitudinal shift, was typically 1.3% from the measured one (91 crystals) and the entropy at 298 K 1.2% (62), with nine in ten within about 6 and 4%, but one soft polar mode was 30% too low."}, "notes": ["The force constants are from frozen waves at 8 distinct wavevectors, on a superlattice that is at least 9 Å across.", "The LO–TO splitting is from Born charges and ε∞ found by perturbation theory with r²SCAN.", "The optical frequencies at Γ are without the shift of the longitudinal modes.", "On a superlattice under 10 Å across the displacements may be off by 5% or more, since it has few of the long waves on which they rest.", "The sums over the modes are given whether or not the crystal survives to each temperature, and leave out anharmonicity and thermal expansion.", "An instability between the calculated wavevectors could be missed, as could a weak one to a uniform strain.", "The Debye temperature is that of a Debye spectrum with the same mean frequency, and can lie far from the usual one, which rests on the sound waves.", "The dispersion's lines are in the reciprocal axes of the conventional cell, and run from Γ up to the wave that doubles the primitive cell. A point with * is interpolated, which is least sure for the lowest branches, and can make a real mode imaginary. At ζ = 0 the longitudinal modes have their shift for that direction. On a superlattice under 10 Å across, a low mode with * can be off by half or more, as one was in our test of HfVGe.", "Wavevectors q are in the reciprocal axes of the conventional cell.", "The remaining notes are on the crystal's structure and ground state.", "The gap in r²SCAN is typically 20 to 30% too narrow, by our tests."], "values": {"has_imaginary_modes": false, "highest_frequency_cm-1": 868, "optical_frequencies_at_gamma_cm-1": [55, 66, 71, 75, 86, 91, 93, 96, 101, 111, 116, 119, 124, 132, 135, 153, 155, 156, 160, 161, 162, 168, 182, 183, 191, 197, 197, 198, 212, 213, 213, 224, 233, 234, 241, 245, 252, 262, 269, 271, 274, 288, 288, 309, 318, 320, 320, 343, 344, 346, 362, 393, 421, 463, 464, 556, 558, 691, 691, 721, 727, 772, 778, 783, 794, 814, 827, 847, 850], "highest_longitudinal_frequency_at_gamma_cm-1": 868, "frequencies_at_zone_boundary_cm-1": {"q = (0, 1/2, 0)": [32, 32, 44, 44, 77, 77, 83, 83, 89, 89, 101, 101, 112, 112, 124, 124, 129, 129, 139, 139, 160, 160, 166, 166, 180, 180, 189, 189, 197, 197, 207, 207, 218, 218, 227, 227, 239, 239, 251, 251, 267, 267, 272, 272, 287, 287, 320, 320, 320, 320, 345, 345, 353, 353, 422, 422, 464, 464, 559, 559, 691, 691, 723, 723, 776, 776, 794, 794, 833, 833, 863, 863], "q = (1/2, 0, 0)": [55, 55, 71, 71, 84, 84, 89, 89, 104, 104, 112, 112, 122, 122, 128, 128, 143, 143, 144, 144, 156, 156, 162, 162, 176, 176, 186, 186, 197, 197, 204, 204, 213, 213, 220, 220, 239, 239, 252, 252, 261, 261, 269, 269, 291, 291, 324, 324, 331, 331, 338, 338, 361, 361, 403, 403, 464, 464, 567, 567, 691, 691, 758, 758, 782, 782, 787, 787, 821, 821, 843, 843], "q = (0, 1/2, 1/2)": [57, 57, 77, 77, 87, 87, 95, 95, 111, 111, 118, 118, 124, 124, 126, 126, 131, 131, 141, 141, 144, 144, 150, 150, 162, 162, 176, 176, 189, 189, 206, 206, 212, 212, 224, 224, 236, 236, 253, 253, 259, 259, 269, 269, 315, 315, 326, 326, 333, 333, 340, 340, 377, 377, 383, 383, 536, 536, 540, 540, 722, 722, 725, 725, 777, 777, 783, 783, 825, 825, 830, 830], "q = (1/2, 1/2, 0)": [58, 58, 71, 71, 91, 91, 91, 91, 108, 108, 111, 111, 123, 123, 125, 125, 141, 141, 141, 141, 156, 156, 157, 157, 174, 174, 183, 183, 198, 198, 205, 205, 213, 213, 218, 218, 244, 244, 253, 253, 256, 256, 272, 272, 292, 292, 324, 324, 331, 331, 338, 338, 365, 365, 401, 401, 464, 464, 566, 566, 691, 691, 752, 752, 778, 778, 788, 788, 832, 832, 839, 839], "q = (0, 0, 1/2)": [66, 66, 83, 83, 85, 85, 94, 94, 102, 102, 112, 112, 118, 118, 127, 127, 132, 132, 141, 141, 147, 147, 150, 150, 164, 164, 178, 178, 192, 192, 199, 199, 218, 218, 220, 220, 241, 241, 250, 250, 262, 262, 269, 269, 318, 318, 319, 319, 335, 335, 344, 344, 369, 369, 388, 388, 536, 536, 541, 541, 719, 719, 729, 729, 777, 777, 782, 782, 827, 827, 827, 827], "q = (1/2, 1/2, 1/2)": [74, 74, 84, 84, 95, 95, 97, 97, 111, 111, 111, 111, 118, 118, 122, 122, 129, 129, 131, 131, 147, 147, 150, 150, 182, 182, 182, 182, 193, 193, 200, 200, 224, 224, 229, 229, 236, 236, 242, 242, 262, 262, 267, 267, 306, 306, 307, 307, 348, 348, 349, 349, 372, 372, 372, 372, 537, 537, 538, 538, 725, 725, 725, 725, 780, 780, 783, 783, 824, 824, 828, 828], "q = (1/2, 0, 1/2)": [75, 75, 75, 75, 100, 100, 100, 100, 108, 108, 108, 108, 121, 121, 121, 121, 126, 126, 126, 126, 153, 153, 153, 153, 179, 179, 179, 179, 199, 199, 199, 199, 225, 225, 225, 225, 245, 245, 245, 245, 262, 262, 262, 262, 304, 304, 304, 304, 349, 349, 349, 349, 372, 372, 372, 372, 538, 538, 538, 538, 725, 725, 725, 725, 782, 782, 782, 782, 826, 826, 826, 826]}, "dispersion_cm-1": {"(ζ, 0, 0)": {"ζ = 0": [0, 0, 0, 55, 66, 71, 81, 86, 91, 93, 96, 108, 116, 119, 124, 129, 132, 135, 155, 156, 160, 160, 161, 162, 168, 182, 183, 191, 197, 197, 198, 212, 213, 213, 224, 233, 241, 245, 252, 256, 262, 269, 271, 273, 288, 289, 318, 320, 320, 343, 344, 345, 346, 362, 393, 421, 463, 464, 556, 574, 691, 691, 727, 772, 778, 781, 783, 797, 814, 827, 850, 850], "ζ = 1/4*": [27, 40, 50, 78, 78, 83, 84, 86, 90, 92, 109, 111, 119, 122, 124, 126, 135, 140, 144, 151, 156, 160, 162, 168, 171, 179, 186, 187, 190, 202, 203, 208, 212, 217, 217, 229, 240, 243, 254, 255, 257, 266, 271, 271, 290, 290, 317, 324, 327, 332, 341, 343, 355, 361, 395, 416, 464, 464, 561, 572, 691, 691, 738, 769, 780, 783, 784, 794, 816, 825, 845, 847], "ζ = 1/2": [55, 55, 71, 71, 84, 84, 89, 89, 104, 104, 112, 112, 122, 122, 128, 128, 143, 143, 144, 144, 156, 156, 162, 162, 176, 176, 186, 186, 197, 197, 204, 204, 213, 213, 220, 220, 239, 239, 252, 252, 261, 261, 269, 269, 291, 291, 324, 324, 331, 331, 338, 338, 361, 361, 403, 403, 464, 464, 567, 567, 691, 691, 758, 758, 782, 782, 787, 787, 821, 821, 843, 843]}, "(0, ζ, 0)": {"ζ = 0": [0, 0, 0, 55, 66, 71, 75, 86, 91, 93, 96, 101, 111, 116, 119, 124, 132, 135, 153, 156, 160, 161, 162, 168, 178, 182, 187, 191, 197, 197, 198, 212, 213, 213, 224, 233, 234, 241, 252, 258, 262, 269, 271, 273, 288, 289, 309, 320, 320, 328, 343, 344, 346, 362, 421, 422, 463, 464, 558, 560, 691, 691, 721, 727, 772, 778, 794, 794, 827, 847, 850, 868], "ζ = 1/4*": [17, 23, 42, 48, 63, 74, 76, 86, 90, 98, 98, 101, 110, 117, 119, 127, 132, 132, 142, 148, 159, 162, 163, 170, 176, 182, 187, 190, 196, 198, 202, 212, 215, 216, 224, 232, 236, 241, 252, 253, 264, 268, 271, 274, 287, 288, 313, 320, 320, 326, 345, 345, 346, 359, 421, 422, 463, 464, 559, 559, 691, 691, 721, 726, 773, 777, 794, 794, 828, 840, 856, 867], "ζ = 1/2": [32, 32, 44, 44, 77, 77, 83, 83, 89, 89, 101, 101, 112, 112, 124, 124, 129, 129, 139, 139, 160, 160, 166, 166, 180, 180, 189, 189, 197, 197, 207, 207, 218, 218, 227, 227, 239, 239, 251, 251, 267, 267, 272, 272, 287, 287, 320, 320, 320, 320, 345, 345, 353, 353, 422, 422, 464, 464, 559, 559, 691, 691, 723, 723, 776, 776, 794, 794, 833, 833, 863, 863]}, "(0, 0, ζ)": {"ζ = 0": [0, 0, 0, 55, 66, 71, 75, 86, 91, 93, 97, 101, 111, 118, 124, 132, 135, 138, 153, 155, 156, 160, 161, 162, 172, 182, 183, 191, 197, 197, 200, 212, 213, 213, 224, 233, 234, 241, 245, 252, 262, 269, 273, 274, 289, 309, 313, 318, 320, 339, 344, 346, 362, 371, 393, 421, 463, 508, 556, 558, 691, 721, 727, 746, 774, 778, 783, 794, 814, 829, 847, 850], "ζ = 1/4*": [51, 53, 69, 69, 78, 83, 86, 93, 95, 97, 102, 107, 113, 116, 117, 128, 128, 131, 143, 144, 149, 150, 153, 162, 173, 176, 180, 188, 188, 194, 206, 210, 213, 219, 226, 230, 235, 241, 249, 249, 256, 267, 269, 270, 305, 310, 320, 321, 336, 337, 341, 350, 359, 365, 386, 412, 493, 520, 555, 556, 703, 722, 726, 739, 777, 777, 780, 789, 817, 827, 837, 842], "ζ = 1/2": [66, 66, 83, 83, 85, 85, 94, 94, 102, 102, 112, 112, 118, 118, 127, 127, 132, 132, 141, 141, 147, 147, 150, 150, 164, 164, 178, 178, 192, 192, 199, 199, 218, 218, 220, 220, 241, 241, 250, 250, 262, 262, 269, 269, 318, 318, 319, 319, 335, 335, 344, 344, 369, 369, 388, 388, 536, 536, 541, 541, 719, 719, 729, 729, 777, 777, 782, 782, 827, 827, 827, 827]}}, "density_of_states": {"bin_width_cm-1": 50, "percent_of_modes": [1, 11, 18, 12, 13, 7, 10, 5, 1, 1, 2, 2, 0, 1, 4, 6, 5, 0]}, "mean_frequency_cm-1": 315, "mean_frequency_by_element_cm-1": {"K": 122, "Na": 207, "Ge": 291, "O": 423}, "debye_temperature_of_the_mean_frequency_K": 604, "widest_gap_cm-1": 117, "branch_groups": [{"branches": 44, "range_cm-1": [0, 275], "kinetic_energy_percent": {"O": 30, "K": 27, "Na": 26, "Ge": 17}}, {"branches": 12, "range_cm-1": [287, 422], "kinetic_energy_percent": {"O": 78, "Ge": 17}}, {"branches": 4, "range_cm-1": [463, 574], "kinetic_energy_percent": {"O": 77, "Ge": 22}}, {"branches": 8, "range_cm-1": [691, 797], "kinetic_energy_percent": {"O": 88, "Ge": 11}}, {"branches": 4, "range_cm-1": [814, 868], "kinetic_energy_percent": {"O": 84, "Ge": 16}}], "zero_point_energy_meV_per_atom": 58.6, "vibrational_free_energy_meV_per_atom": {"50 K": 58, "100 K": 56, "200 K": 43, "298 K": 22, "600 K": -80, "1000 K": -271}, "vibrational_entropy_J_per_K_mol_atoms": {"50 K": 2.0, "100 K": 7.2, "200 K": 16.8, "298 K": 24.2, "600 K": 39.5, "1000 K": 51.7}, "isochoric_heat_capacity_J_per_K_mol_atoms": {"50 K": 4.5, "100 K": 10.7, "200 K": 17.0, "298 K": 20.0, "600 K": 23.3, "1000 K": 24.3}, "isochoric_specific_heat_at_298_K_J_per_g_K": 0.656, "mean_on_site_force_constant_N_per_m": {"K": 39, "Na": 63, "Ge": 585, "O": 230}, "rms_displacement_along_one_axis_at_298_K_Å": {"K": 0.134, "Na": 0.112, "Ge": 0.083, "O": 0.115}, "rms_displacement_along_one_axis_at_0_K_Å": {"K": 0.063, "Na": 0.063, "Ge": 0.038, "O": 0.064}, "rms_displacement_by_axis_at_298_K_Å": {"K": {"a": 0.13, "b": 0.118, "c": 0.152}, "Na": {"a": 0.119, "b": 0.103, "c": 0.113}, "Ge": {"a": 0.084, "b": 0.083, "c": 0.081}, "O": {"a": 0.12, "b": 0.112, "c": 0.111}}}, "structure": {"cell": {"a": 6.89, "b": 10.643, "c": 4.765}, "sites": [["K", "4a", 0.1153, 0.2351, 0], ["Na", "4a", 0.1221, 0.9175, 0.0165], ["Ge", "4a", 0.1296, 0.5501, 0.9772], ["O", "4a", 0.0839, 0.531, 0.6031], ["O", "4a", 0.1341, 0.7078, 0.0444], ["O", "4a", 0.1633, 0.9614, 0.5352]], "relaxed_in": "r²SCAN", "starting_structure": "a calculated one from the Materials Project"}, "ground_state": {"method": "r²SCAN", "program": "dft", "energy_above_hull_meV_per_atom": 0, "magnetic_order": "none"}, "notes_on_the_results": {"notes": ["The zone's boundary is listed only where a wave doubles the cell. The softest mode there has 38% of its kinetic energy on Ge, 27% on O, 20% on K and 15% on Na, and moves the atoms mostly along a."]}, "run_times": {"this_property": ["r²SCAN single point, 39 runs (24 atoms, 32 k-points): 20 to 36 s each on 4 vCPUs (AMD EPYC), summing to 19 min.", "r²SCAN single point, 126 runs (48 atoms, 16 k-points): 12 to 24 s each on 16 vCPUs, summing to 34 min.", "r²SCAN DFPT permittivity and Born charges with their ground state (24 atoms, 36 k-points, further k-points of its own for the field's response): 2.2 min on 4 vCPUs (Intel Xeon Platinum 8375C).", "phonopy, phonon spectrum and thermal properties from given force constants (24 atoms): 6 s on 4 vCPUs (AMD EPYC).", "phonopy, phonon density of states from given force constants (24 atoms): 4 s on 4 vCPUs (AMD EPYC).", "phonopy, phonon dispersion from given force constants (24 atoms): 2 s on 4 vCPUs (AMD EPYC).", "Together these used 10 vCPU-hours."]}}